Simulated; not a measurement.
{"material": "amorphous Sn₆Se₉₄", "family": "infrared chalcogenide glasses", "design": {"base": "Se", "second": "Sn", "second_percent": 6, "third": null, "third_percent": 0, "fourth": null, "fourth_percent": 0}, "nominal_atomic_percent": {"Se": 94.0, "Sn": 6.0}, "method": "One cell of this glass, which learned potentials quenched from the melt and DFT then relaxed. One cell's values scatter about the glass's. The melts were cooled under a load, which was chosen to bring six trial glasses near their measured densities. So fast a quench leaves more disorder than a real glass has, and the composition may really crystallise or unmix. VASP then calculated the cells in r²SCAN+rVV10 at one k-point, without spin. A learned potential proposes how the ions follow a strain or a field, and directions in which it slides are pinned. That can leave one cell's modulus a fifth too high. The moduli are Voigt's averages, an upper bound. Neighbours are counted within 0.4 Å of the sum of their covalent radii but not across four-membered rings, and their means are over the atoms. The mean bond length averages each kind of bond's median. The formation energy is from the elements' crystals and molecules, with no correction. The electrons' responses are plain r²SCAN's. The spectrum is of independent electrons on a finer mesh, with the empty bands raised by HSE06's shift. Tauc's line is fitted where α is 100,000 to 400,000 per cm. The index is at 1550 nm, from that spectrum alone. The index leaves out the defects' absorption, below the Tauc gap or under 0.25 eV in r²SCAN. A nearly gapless cell's index can be a fifth from the others'.", "check_against_measurements": {"summary": "Against measurements on chalcogenide films and glasses, this method's mean error, and its root-mean-square error in a change, were: density 3% low and 4% (32 cases, and 1 with no value); Young's modulus 14% low and 20% (32 cases); index 7% high and 11% (18 cases); dielectric constant κ 4% high and 24% (8 cases, and 2 with no value); Tauc gap 22% low and 29% (27 cases). Over amorphous materials of all sorts, they were 1% high and 2% for 50 bond lengths, and 1% high and 13% for 53 coordination numbers. Between like materials the Tauc gap did no better than predicting no change. There were too few cases to judge dielectric constant κ. No formation energy or thermal conductivity was compared.", "properties": {"density": {"bar": "met", "least_change_taken_as_resolved": "10%"}, "Young's modulus": {"bar": "missed, with an error in a change of 20%, against a bar of 13% and 44% for predicting no change", "least_change_taken_as_resolved": "22%"}, "refractive index": {"bar": "missed, with an error in a change of 11%, against a bar of 3.5% and 22% for predicting no change", "least_change_taken_as_resolved": "13%"}, "mean bond length": {"bar": "missed, with an error in a change of 2.7% among films, against a bar of 2% and 22% for predicting no change", "least_change_taken_as_resolved": "4%"}, "mean coordination number": {"bar": "missed, with an error in a change of 13% (15% among films), against a bar of 10% and 69% for predicting no change", "least_change_taken_as_resolved": "17%"}}, "failed": {"Tauc gap, between like materials": "an error in a change of 29%, against a bar of 9% and 24% for predicting no change"}}, "atoms_in_the_cell": {"Se": 94, "Sn": 6}, "density_g_per_cm3": 4.262, "youngs_modulus_gpa": 11.104, "mean_coordination": 2.12, "mean_bond_length_angstrom": 2.408, "formation_energy_ev_per_atom": 0.023, "bulk_modulus_gpa": 9.703, "shear_modulus_gpa": 4.24, "failures": [], "structure_from_the_learned_potential": {"cubic_cell_side_angstrom": 14.64, "positions_angstrom": {"Se": [[2.81, 10.391, 1.646], [1.422, 1.091, 1.828], [4.177, 14.041, 13.65], [11.115, 7.536, 12.62], [7.826, 11.494, 10.814], [6.604, 6.678, 5.311], [5.754, 9.685, 13.427], [8.799, 2.132, 10.285], [10.212, 12.184, 7.515], [14.478, 2.918, 1.823], [12.118, 0.806, 3.099], [7.164, 11.535, 13.049], [14.442, 13.198, 4.037], [5.701, 2.523, 3.446], [13.17, 13.18, 8.279], [10.225, 1.047, 14.366], [4.743, 10.913, 2.871], [0.753, 3.179, 7.498], [0.508, 4.201, 3.581], [1.145, 1.754, 13.199], [11.928, 14.578, 0.926], [1.21, 11.409, 4.752], [10.116, 14.511, 7.526], [4.127, 12.811, 10.523], [5.638, 4.707, 8.418], [7.876, 11.609, 7.241], [1.667, 6.294, 9.88], [13.05, 5.146, 9.14], [5.365, 13.293, 8.594], [3.089, 8.179, 0.857], [2.076, 6.804, 2.451], [0.406, 9.513, 8.642], [1.351, 0.361, 4.012], [10.576, 3.377, 11.291], [3.764, 1.545, 7.206], [3.555, 10.175, 12.735], [10.559, 3.055, 5.957], [9.533, 9.867, 10.601], [3.702, 9.561, 10.472], [5.59, 1.0, 8.509], [10.87, 13.852, 4.384], [12.862, 3.592, 4.979], [7.5, 0.417, 5.861], [11.401, 8.934, 7.278], [0.977, 3.727, 12.016], [3.764, 7.212, 10.5], [6.934, 4.677, 6.426], [3.921, 3.933, 1.013], [7.127, 5.053, 10.219], [14.36, 11.936, 0.381], [8.514, 8.311, 9.225], [6.007, 12.313, 1.461], [10.982, 9.282, 14.136], [13.582, 2.003, 8.377], [11.668, 6.041, 1.274], [0.048, 8.82, 12.21], [13.469, 14.059, 12.243], [8.765, 5.286, 13.749], [12.068, 10.521, 3.961], [12.509, 12.114, 11.321], [10.814, 7.03, 6.056], [10.86, 5.298, 9.987], [8.632, 14.145, 3.917], [8.195, 10.473, 3.717], [0.713, 13.059, 13.204], [8.133, 0.169, 0.36], [7.11, 3.668, 13.875], [0.187, 7.139, 5.927], [12.549, 5.98, 13.754], [7.004, 7.295, 10.776], [3.756, 5.289, 13.715], [13.793, 0.223, 6.807], [13.333, 7.012, 2.626], [1.448, 5.503, 13.516], [3.449, 8.844, 5.114], [2.001, 13.72, 10.205], [9.765, 3.384, 2.326], [3.582, 1.432, 12.85], [7.707, 7.21, 2.123], [13.487, 9.356, 2.451], [2.379, 12.34, 6.54], [7.814, 9.706, 5.974], [9.409, 8.706, 2.86], [9.342, 4.321, 4.421], [3.287, 4.708, 5.898], [4.876, 14.344, 1.338], [13.448, 8.891, 10.203], [9.466, 14.621, 9.874], [7.683, 7.273, 14.423], [5.583, 0.389, 4.521], [2.582, 2.787, 8.895], [5.479, 5.192, 2.21], [13.069, 10.06, 6.025], [3.928, 8.394, 7.355]], "Sn": [[2.19, 6.488, 7.364], [0.826, 12.067, 8.586], [4.126, 6.451, 4.161], [13.091, 10.508, 13.307], [7.5, 2.409, 1.536], [12.877, 5.591, 6.57]]}}, "structure_relaxed_by_dft": {"cubic_cell_side_angstrom": 14.69, "positions_angstrom": {"Se": [[1.687, 9.987, 1.019], [2.142, 1.595, 2.991], [4.306, 13.837, 13.306], [11.545, 7.887, 12.996], [8.014, 11.559, 11.65], [6.963, 6.411, 5.66], [5.894, 9.026, 13.656], [9.037, 1.945, 10.312], [8.552, 11.984, 7.702], [0.707, 2.768, 1.545], [12.361, 0.895, 2.504], [7.355, 10.884, 13.783], [14.459, 13.405, 3.768], [5.851, 2.906, 3.176], [12.982, 12.839, 7.633], [9.943, 1.119, 14.186], [2.99, 11.297, 2.503], [1.086, 2.735, 7.752], [14.617, 4.859, 2.318], [2.42, 2.057, 13.526], [11.646, 14.559, 0.54], [0.773, 11.409, 4.84], [9.913, 13.881, 7.666], [3.218, 12.58, 10.738], [6.103, 4.373, 8.732], [6.652, 12.348, 6.269], [2.057, 6.073, 9.581], [13.483, 5.196, 9.608], [4.684, 12.421, 8.898], [2.499, 7.765, 1.013], [1.582, 6.475, 2.816], [0.85, 9.785, 8.72], [0.788, 0.592, 4.666], [10.818, 3.081, 11.406], [4.443, 1.208, 7.392], [3.823, 9.679, 12.76], [10.619, 2.933, 5.758], [9.526, 9.973, 10.797], [4.105, 9.247, 10.455], [5.692, 14.553, 8.82], [11.402, 14.157, 4.184], [12.937, 3.34, 5.559], [7.894, 0.897, 5.51], [11.232, 8.546, 7.824], [1.217, 3.342, 12.04], [4.223, 6.929, 10.148], [7.179, 4.31, 6.652], [4.007, 4.188, 0.65], [7.765, 5.051, 10.257], [14.345, 12.606, 0.268], [8.134, 8.689, 9.419], [5.055, 11.923, 1.508], [11.353, 9.886, 14.187], [14.074, 1.579, 8.977], [11.903, 6.975, 1.857], [0.435, 9.135, 12.363], [12.91, 14.275, 12.052], [9.177, 5.441, 13.875], [11.136, 10.837, 5.042], [12.956, 12.142, 11.006], [10.797, 6.555, 6.637], [11.3, 5.167, 10.441], [9.099, 14.062, 4.066], [7.844, 10.457, 3.194], [0.205, 14.197, 13.269], [7.841, 0.3, 0.306], [7.304, 4.052, 13.782], [0.069, 7.031, 6.029], [12.965, 6.685, 14.49], [7.184, 7.195, 10.986], [3.928, 5.365, 13.269], [13.101, 0.461, 7.147], [13.289, 8.574, 2.933], [1.645, 5.55, 12.953], [3.696, 8.46, 4.451], [1.594, 14.101, 9.944], [9.993, 3.27, 2.111], [4.501, 1.298, 12.533], [8.161, 6.896, 2.536], [12.381, 10.72, 2.999], [2.361, 12.26, 6.296], [6.451, 10.364, 5.114], [9.324, 8.677, 3.565], [9.663, 4.373, 4.161], [3.316, 4.489, 5.557], [4.867, 14.178, 0.986], [13.972, 9.061, 10.283], [9.828, 14.459, 9.975], [8.416, 7.403, 0.209], [5.98, 0.776, 4.19], [3.141, 2.589, 8.83], [5.501, 5.688, 1.758], [12.679, 9.871, 6.565], [3.818, 8.401, 6.81]], "Sn": [[2.31, 6.344, 7.056], [0.699, 12.343, 8.304], [4.785, 6.125, 4.24], [13.494, 10.92, 13.21], [7.626, 2.67, 1.292], [13.064, 5.44, 7.057]]}}, "run_times": ["melt and quench on a learned NEP in LAMMPS, and an anneal on PET-MAD-S 1.6, 6 runs (100 atoms): 652 to 1,122 s each on 4 vCPUs (AMD EPYC, Intel Xeon).", "r²SCAN+rVV10 relaxation in VASP, 6 runs (100 atoms): 665 to 2,803 s each on 16 vCPUs (AMD EPYC).", "r²SCAN response to a field in VASP, 4 runs (100 atoms): 1,086 to 2,919 s each on 16 vCPUs (AMD EPYC, Intel Xeon).", "r²SCAN+rVV10 force constants in VASP, 4 runs (100 atoms): 494 to 784 s each on 16 vCPUs (AMD EPYC, Intel Xeon).", "r²SCAN+rVV10 elastic constants in VASP, 6 runs (100 atoms): 720 to 1,151 s each on 16 vCPUs (AMD EPYC, Intel Xeon).", "HSE06 levels in VASP, 4 runs (100 atoms): 161 to 233 s each on 16 vCPUs (Intel Xeon).", "r²SCAN optical spectrum in VASP, 4 runs (100 atoms): 527 to 688 s each on 16 vCPUs (AMD EPYC, Intel Xeon)."]}